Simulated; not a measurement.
{"formula": "MgNi2Ga", "space_group": "P4/mmm", "property": "orbital make-up of the electronic states", "method": {"name": "r²SCAN, with Löwdin's projections of the states", "program": "our DFT code", "known_error": "In our tests on 61 crystals, our DFT code and VASP agreed within 0.05 eV on a centre and 1 point on a share nine times in ten, but another choice of orbitals often changes a share by 10 to 60% of itself, and typically moves a centre by 0.1 eV, or by 0.3 for an early metal's d and 0.7 for a metal's p."}, "notes": ["Our DFT code projects the states on free atoms' orbitals, made orthogonal by Löwdin's method, and our own script averages over energy, so counts and shares are approximate.", "A shell's centre is the mean energy of the middle 80% of its filled states, over all its element's atoms, and its marks are the means around their 10% and 90% points. Its count includes its share of the bonds, so a formally empty shell has one too.", "Energies are from the Fermi level, and states are counted down to −12 eV, or −17 for Ga 4s and Ga 4p. A shell may have gaps between its marks, so its centre is a mean and needn't be a level. Weight in a distant band can pull a mark far out, and the centre too.", "Densities of states are of both spins, and are converged to about 5%, except beside narrow peaks and in dips. Those at the Fermi level are averaged over about 0.1 eV, so beside a steep edge they take in its tail.", "The rest of the states lies in shells that aren't named, such as most elements' outer s, or in no orbital, as between the atoms. Most metals' empty p shells aren't projected on, so their neighbours' counts and shares take in part of that weight."], "caution": "The crystal's structure or ground state is in some doubt; see the notes after the results.", "values": {"filled_shells": {"Ni 3d": {"electrons_per_atom": 9.0, "centre_eV": -1.92, "lower_mark_eV": -3.3, "upper_mark_eV": -1.0}, "Ga 4s": {"electrons_per_atom": 1.2, "centre_eV": -7.51, "lower_mark_eV": -10.4, "upper_mark_eV": -3.8}, "Ga 4p": {"electrons_per_atom": 2.7, "centre_eV": -4.23, "lower_mark_eV": -8.2, "upper_mark_eV": -1.2}}, "states_at_the_fermi_level_per_eV_per_atom": 0.53, "mean_states_per_eV_per_atom_in_ranges_from_the_fermi_level": {"−1.5 to 0 eV": 1.09, "−0.3 to 0 eV": 0.67, "0 to 0.3 eV": 0.44, "0 to 1.5 eV": 0.32}, "shares_at_the_fermi_level_percent": {"Ni 3d": 63, "Ga 4p": 14, "Ga 4s": 3, "the rest": 21}, "states_at_the_fermi_level_per_eV_per_atom_of_its_element": {"Ni 3d": 0.67, "Ga 4s": 0.056, "Ga 4p": 0.29}}, "structure": {"cell": {"a": 2.939, "c": 5.936}, "sites": [["Mg", "1a", 0, 0, 0], ["Ni", "2h", 0.5, 0.5, 0.2776], ["Ga", "1b", 0, 0, 0.5]], "relaxed_in": "r²SCAN", "starting_structure": "a calculated one from the Open Quantum Materials Database"}, "ground_state": {"method": "r²SCAN", "program": "our DFT code", "energy_above_hull_meV_per_atom": 61, "magnetic_order": "none"}, "notes_on_the_results": {"notes": ["Within 1.5 eV of the Fermi level the density of states, per eV and atom and averaged over about 0.1 eV, is highest (3.37) at −1.40 eV. It stays above half of that from −2.33 to −1.18 eV, which reaches beyond those 1.5 eV. Within 1.5 eV of the Fermi level it is lowest (0.22) at the upper end of that range.", "The remaining notes are on the crystal's structure and ground state.", "Another structure of this formula, one from the Materials Project in space group Fm-3m, lies 19 meV per atom below the crystal."]}, "run_times": {"this_property": ["Our DFT code, r²SCAN single point with density of states (4 atoms, 864 k-points, 5,324-point k-mesh for the density of states): 19 s on 4 vCPUs (AMD EPYC)."]}}